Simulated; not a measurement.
{"formula": "Rb2NaCmBr6", "space_group": "Fm-3m", "property": "relaxed structure and formation energy", "method": {"name": "r²SCAN+rVV10", "program": "dft", "known_error": "On compounds of Pa to Cm in our tests, with or without rVV10, it missed over 50 measured formation enthalpies by 0.07 to 0.08 eV per atom and 147 volumes by 2.2% on average."}, "notes": ["DFT took every step of the relaxation. No distortion of lower symmetry was looked for, except any that an order of spins or orbitals brings, so the crystal may be unstable against one.", "The values with spin–orbit coupling rest on a further run, with no atom moved and the spins started along c. All the others leave it out. With Pa to Cm we haven't tested the coupling's effect on the formation energy against measurement, and it can differ much between functionals and between programs.", "The hull is built from a list of measured and predicted phases of these elements, in the same method. Most of those were relaxed by a learned potential and then loosely by DFT, which in a few left the potential's cell as it was.", "In our tests the cohesive energies of Th to Cm missed by up to 1 eV per atom.", "The density takes Cm's mass number as 247.", "Our list of phases has no other structure of this formula, so none was compared.", "Nearly all the compounds of Cm from which the hull is built are copies of like elements' compounds, so a missing competing phase is likelier than usual.", "Curium has no stable isotope, so this crystal is radioactive.", "The gap of a halide in r²SCAN+rVV10 is typically 25 to 35% too narrow, by our tests.", "With spin–orbit coupling a gap in r²SCAN+rVV10 is usually too narrow, so it needn't be nearer the real one than the gap without.", "r²SCAN+rVV10 can choose the wrong magnetic order, or give one to a crystal that really has none."], "caution": "Some of these results are doubtful; see the notes after them.", "values": {"formation_energy_eV_per_atom": -1.975, "energy_above_hull_meV_per_atom": 52, "cohesive_energy_eV_per_atom": 3.56, "band_gap_eV": 3.68, "gap_is_direct": false, "least_direct_gap_eV": 3.84, "density_g_per_cm3": 4.29, "volume_Å3_per_atom": 35.62, "magnetic_order": "ferromagnetic", "kind_of_order_is_decided_in_this_method": false, "net_moment_μB_per_formula_unit": 7.0, "formation_energy_with_spin_orbit_eV_per_atom": -1.965, "band_gap_with_spin_orbit_eV": 3.38, "dimensions_of_bonding": 3, "is_polar": false, "nearest_neighbours_Å": {"Na–Br": 2.81, "Cm–Br": 2.82, "Rb–Br": 3.98}, "neighbours": {"Rb": "12 Br at 3.98 Å [RbBr₁₂ cuboctahedron]", "Na": "6 Br at 2.81 Å [NaBr₆ octahedron]", "Cm": "6 Br at 2.82 Å [CmBr₆ octahedron]", "Br": "1 Na at 2.81 Å, 1 Cm at 2.82 Å and 4 Rb at 3.98 Å"}}, "structure": {"cell": {"a": 11.252}, "sites": [["Rb", "8c", 0.25, 0.25, 0.25], ["Na", "4a", 0, 0, 0], ["Cm", "4b", 0.5, 0.5, 0.5], ["Br", "24e", 0.2497, 0, 0]], "relaxed_in": "r²SCAN+rVV10", "before_relaxation": {"source": "a guess, made by putting other elements into another crystal's structure, with its cell estimated from like compounds, by learned potentials and a fit to DFT's volumes", "space_group": "Fm-3m", "cell": {"a": 11.279}, "sites": [["Rb", "8c", 0.25, 0.25, 0.25], ["Na", "4a", 0, 0, 0], ["Cm", "4b", 0.5, 0.5, 0.5], ["Br", "24e", 0.2523, 0, 0]]}}, "notes_on_the_results": {"notes": ["Another state ties with parallel spins, which are shown by convention.", "Through its 6 Br, Na shares corners with 6 Cm. Through its 6 Br, Cm shares corners with 6 Na. That count leaves out Rb.", "The formation energy is relative to bcc Rb, bcc Na, antiferromagnetic distorted double hcp Cm and solid Br₂.", "The relaxed crystal is itself among the listed phases, one built by analogy with a form of Rb₂NaYBr₆.", "The magnetic order is undecided, since the lowest states are too close to rank with confidence. The spins lie 8.0 Å or more apart and hardly couple, so they would be paramagnetic at all but the lowest temperatures.", "The gap depends on the order: in r²SCAN+rVV10 and on the same k-points, another state, with opposed spins and no net moment, has a gap that is 0.07 eV wider.", "The band gap runs from the top of the valence bands at Γ in the majority spin to the bottom of the conduction bands at Γ in the other. The least direct gap within one spin lies at Γ.", "The lowest mixture of other formulas isn't listed, since one of its compounds is held out so that predictions can be checked on it. It counts in the hull as any other does."]}, "run_times": {"relaxation_and_ground_state": ["r²SCAN+rVV10 single point, 5 runs (spin-polarised): from 25 s (10 atoms, 16 k-points, light settings) to 50 s (20 atoms, 16 k-points, light settings) on 4 vCPUs (Intel Xeon), summing to 3.2 min.", "r²SCAN+rVV10 relaxation (10 atoms, 3×3×3 k-mesh, spin-polarised, 6 steps): 2.8 min on 4 vCPUs (Intel Xeon).", "r²SCAN+rVV10 relaxation, 3 runs (spin-polarised, 2 steps): from 27 s (10 atoms, 5×5×5 k-mesh) to 70 s (20 atoms, 64 k-points) on 16 vCPUs (Intel Xeon), summing to 2.3 min.", "r²SCAN+rVV10 single point with band energies (10 atoms, 128 k-points, bands at 20 k-points, spin-polarised): 43 s on 16 vCPUs (Intel Xeon).", "r²SCAN+rVV10 single point with band energies, 2 runs (10 atoms, spin-polarised): 59 s (128 k-points, bands at 2 k-points) and 64 s (16 k-points, bands at 8 k-points) on 4 vCPUs (Intel Xeon).", "r²SCAN+rVV10+SOC single point with band energies, 2 runs (10 atoms, 16 k-points): 79 s (bands at 8 k-points) and 4.5 min (with a search for the band edges over many further k-points) on 16 vCPUs (Intel Xeon).", "Together these used 2.9 vCPU-hours."]}}